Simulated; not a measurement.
{"reaction": "ZnMe(dmp) → ZnMe + dmp", "what": "Loss of dmp from (3-dimethylaminopropyl)(methyl)zinc as a radical, in the gas", "ligands": {"Me": "methyl", "dmp": "3-dimethylaminopropyl"}, "about": "Each species is calculated as one uncharged molecule in vacuum, in its lowest form found, whatever its form in a real solid, liquid or vapour. Molecules are chosen to fill series, and some have never been made.", "series": ["Loss of X from ZnMeX as a radical, in the gas", "Loss of dmp from Zn(dmp)Z as a radical, in the gas"], "method": {"program": "The DFT code, in Gaussian basis sets, with all electrons and scalar relativity (X2C).", "structures": "Shapes, conformers and spins were searched with the learned potential OrbMol-v2. The lowest few of each spin were then relaxed in PBE0-D3(BJ), which also gave the harmonic vibrations. That used x2c-TZVPPall on C and H, and the energies' basis on other atoms.", "energies": "Single points on those structures, each with a search for lower electronic states, in x2c-TZVPPall (quadruple zeta from K on) with added diffuse functions, and with no counterpoise correction. Open shells are unrestricted, and so is a singlet where that lowers it. Each species has the spin that is lowest in ωB97M-V, which is the main method. ωB97M(2) is a double hybrid.", "CCSD(T)": "On restricted Hartree–Fock orbitals, in x2c-TZVPPall, plus MP2's change on going to x2c-QZVPPall with added diffuse functions. Hf to Hg instead have cc-pwCVTZ-PP and cc-pwCVQZ-PP, with core potentials. The valence is correlated, with any shells just under it, and the rest is frozen. It isn't extrapolated to a complete basis.", "thermal_terms": "An ideal gas at 1 bar, of rigid rotors with PBE0-D3(BJ)'s unscaled harmonic vibrations. The entropy of modes under about 100 cm⁻¹ is damped by Grimme's formula. Only one conformer counts, so entropies and free energies of floppy molecules are rough. All the methods share these terms, and the spin–orbit shift.", "charges_and_bond_orders": "Intrinsic charges and spin populations come from the DFT code's own form of intrinsic atomic orbitals, and bond orders are Wiberg–Mayer indices in similar orbitals.", "spin_orbit_coupling": "Only degenerate radicals' first-order lowering is counted, from their PBE0 orbitals, or for a free atom from the DFT code's built-in PBE atom."}, "check_against_measurements": "This reaction counts as unchecked, as the check had too few cases like it. On 36 measured main-group bond enthalpies (nearly all to H, halogens or alkyls, and none of them to Ga or In), ωB97M-V is off by a mean of 10 kJ/mol (3.1%), and passes the marks that were set beforehand.", "check_of_the_search": "Of 139 random reactions that were searched again, with 2.5 times the effort and other random starts, 0 of 263 species and 2 of 32 saddles came out over 4 kJ/mol lower. The largest fall in a barrier was 41 kJ/mol (13%). The reaction enthalpies moved by a mean of 0.1 kJ/mol (0.04%). That leaves out 1 whose repeat hadn't ended.", "products_less_reactants": {"enthalpy_at_298_K_kJ_per_mol": {"ωB97M-V": 325.6, "PBE0-D3(BJ)": 309.2, "r²SCAN-D4": 303.2, "ωB97M(2)": 337.2, "CCSD(T)": 350.6}, "agreement": "The 5 values agree on its sign. They span 47 kJ/mol, or 15% of ωB97M-V's.", "its_parts_kJ_per_mol": {"ωB97M-V electronic energy": 338.7, "spin–orbit shift": 0.0, "PBE0-D3(BJ) zero-point energy": -15.7, "heating to 298 K": 2.6}, "PBE0-D3(BJ)_entropy_at_298_K_J_per_mol_K": 186, "ωB97M-V_Gibbs_energy_at_1_bar_kJ_per_mol": {"298 K": 270, "500 K": 231, "700 K": 192}, "D3(BJ)_dispersion's_part_of_PBE0's_value_kJ_per_mol": 15.5}, "the_broken_bond_in_PBE0-D3(BJ)": {"ligand": "dmp", "binds": "by 2 of its 2 possible donor atoms", "distances_Å": {"Zn–C": 1.965, "Zn–N": 2.345}, "sum_of_those_bonds'_orders": 0.58, "ligand's_intrinsic_charge_e": -0.59, "ligand's_Bader_charge_e": -0.39, "electronic_energy_to_part_the_unrelaxed_fragments_kJ_per_mol": 369, "their_relaxation_afterwards_kJ_per_mol": {"the rest": -3, "the ligand": -45}}, "ceilings_on_the_rate": {"method": "A rough ceiling, as no path was searched: the equilibrium constant, times the rate at which the two products would rejoin if every collision of hard spheres 5 Å across did so, and at most kT/h. A barrier to rejoining, a change of spin or the need to line up makes the real rate lower, perhaps by powers of ten. It's the forward rate alone, in the high-pressure limit, so a small molecule at a reactor's pressure can be far slower, and a surface far faster. The rates aren't checked against measurements, and an error of 10 kJ/mol changes one 8-fold at 300 °C. The methods share their entropies, whose error can be tenfold too, and isn't in the spread.", "200 °C": {"log10_of_the_rate_per_s": {"ωB97M-V": -16.3, "PBE0-D3(BJ)": -14.5, "r²SCAN-D4": -13.8, "ωB97M(2)": -17.6, "CCSD(T)": -19.1}, "spread_across_methods_in_powers_of_ten": 5.2, "in_ωB97M-V": {"set_by": "the products' parting", "ΔH_kJ_per_mol": 325, "log10_of_the_prefactor_of_exp(−ΔH/RT)_per_s": 19.6}}, "300 °C": {"log10_of_the_rate_per_s": {"ωB97M-V": -10.0, "PBE0-D3(BJ)": -8.5, "r²SCAN-D4": -8.0, "ωB97M(2)": -11.1, "CCSD(T)": -12.3}, "spread_across_methods_in_powers_of_ten": 4.3, "in_ωB97M-V": {"set_by": "the products' parting", "ΔH_kJ_per_mol": 324, "log10_of_the_prefactor_of_exp(−ΔH/RT)_per_s": 19.5}}, "400 °C": {"log10_of_the_rate_per_s": {"ωB97M-V": -5.6, "PBE0-D3(BJ)": -4.3, "r²SCAN-D4": -3.9, "ωB97M(2)": -6.5, "CCSD(T)": -7.5}, "spread_across_methods_in_powers_of_ten": 3.7, "in_ωB97M-V": {"set_by": "the products' parting", "ΔH_kJ_per_mol": 323, "log10_of_the_prefactor_of_exp(−ΔH/RT)_per_s": 19.5}}}, "species": [{"species": "ZnMe(dmp)", "name": "(3-dimethylaminopropyl)(methyl)zinc", "formula": "C6H15NZn", "spin": "singlet", "starts_relaxed": {"by the learned potential": 24, "by DFT, until clearly higher": 1}, "in_PBE0-D3(BJ)": {"bonds_to_the_centre": [{"ligand": "Me", "count": 1, "distances_Å": {"Zn–C": 1.945}, "bond_order": 0.53, "relaxed_force_constant_N_per_m": 213, "ligand's_intrinsic_charge_e": -0.62}, {"ligand": "dmp", "count": 1, "binds": "by 2 of its 2 possible donor atoms", "distances_Å": {"Zn–C": 1.965, "Zn–N": 2.345}, "sum_of_those_bonds'_orders": 0.58, "ligand's_intrinsic_charge_e": -0.59}], "angles_degrees": {"C–Zn–C": [169], "C–Zn–N": [85, 106]}, "centre's_charge_e": {"intrinsic": 1.21, "Bader": 0.84}, "dipole_moment_D": 2.69, "highest_filled_level_eV": -6.25, "orbital_gap_eV": 5.94, "zero_point_energy_kJ_per_mol": 531.9, "entropy_at_298_K_J_per_mol_K": 438, "strongest_harmonic_infrared_bands_[cm⁻¹,km/mol]": [[692, 44], [2978, 58], [2985, 144], [3023, 109], [3096, 94]], "atoms_Å": "Zn 0.000 0.000 0.000; C 1.047 0.567 -1.538; H 1.263 1.639 -1.493; H 2.002 0.044 -1.620; H 0.496 0.389 -2.467; C -0.791 -0.840 1.591; C -1.878 0.079 2.145; C -2.707 0.698 1.028; N -1.873 1.410 0.060; C -1.396 2.678 0.581; C -2.551 1.606 -1.206; H -1.234 -1.796 1.288; H -0.055 -1.082 2.361; H -1.430 0.875 2.748; H -2.569 -0.442 2.818; H -3.488 1.364 1.426; H -3.214 -0.105 0.484; H -0.832 2.523 1.501; H -0.734 3.146 -0.148; H -2.225 3.367 0.797; H -3.444 2.242 -1.105; H -2.860 0.642 -1.613; H -1.871 2.076 -1.917"}}, {"species": "ZnMe", "name": "methylzinc", "formula": "CH3Zn", "spin": "doublet", "⟨S²⟩_in_ωB97M-V": 0.756, "starts_relaxed": {"by the learned potential": 16, "by DFT, until clearly higher": 3}, "in_PBE0-D3(BJ)": {"bonds_to_the_centre": [{"ligand": "Me", "count": 1, "distances_Å": {"Zn–C": 2.005}, "bond_order": 0.64, "relaxed_force_constant_N_per_m": 138, "ligand's_intrinsic_charge_e": -0.57}], "centre's_charge_e": {"intrinsic": 0.57, "Bader": 0.32}, "centre's_intrinsic_spin_population": 0.57, "dipole_moment_D": 0.25, "highest_filled_level_eV": -5.12, "orbital_gap_eV": 2.98, "zero_point_energy_kJ_per_mol": 89.6, "entropy_at_298_K_J_per_mol_K": 254, "strongest_harmonic_infrared_bands_[cm⁻¹,km/mol]": [[452, 9], [1099, 5], [1432, 8], [3048, 14], [3156, 14]], "atoms_Å": "Zn 0.000 0.000 0.000; C -0.576 1.167 -1.526; H -1.552 1.592 -1.293; H -0.636 0.559 -2.429; H 0.159 1.962 -1.656"}}, {"species": "dmp", "name": "3-dimethylaminopropyl radical", "formula": "C5H12N", "smiles": "[CH2]CCN(C)C", "spin": "doublet", "⟨S²⟩_in_ωB97M-V": 0.753}], "run_times": ["search over shapes, conformers and spins, with the learned potential OrbMol-v2, 3 runs (5 to 23 atoms): 18 to 119 s each on 4 vCPUs (AMD EPYC).", "PBE0-D3(BJ) relaxations and vibrations, in the DFT code, 2 runs (18 to 23 atoms): 72 to 241 s each on 8 vCPUs (AMD EPYC).", "single points in four functionals, with PBE0's charges and bond orders, in the DFT code, 2 runs (18 to 23 atoms): 45 to 180 s each on 8 vCPUs (AMD EPYC).", "PBE0-D3(BJ) relaxations and vibrations, in the DFT code (5 atoms): 45 s on 4 vCPUs (AMD EPYC).", "single points in four functionals, with PBE0's charges and bond orders, in the DFT code (5 atoms): 32 s on 4 vCPUs (AMD EPYC).", "CCSD(T) in a triple-zeta basis, and MP2 in a quadruple-zeta one, in the DFT code (23 atoms): 584 s on 32 vCPUs (AMD EPYC).", "CCSD(T) in a triple-zeta basis, and MP2 in a quadruple-zeta one, in the DFT code (5 atoms): 20 s on 4 vCPUs (AMD EPYC).", "CCSD(T) in a triple-zeta basis, and MP2 in a quadruple-zeta one, in the DFT code (18 atoms): 506 s on 16 vCPUs (AMD EPYC).", "PBE0-D3(BJ) single points of the two unrelaxed fragments, in the DFT code (5 atoms): 9 s on 8 vCPUs (AMD EPYC)."]}